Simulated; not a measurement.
{"material": "amorphous SiO₂/largely crystalline HfO₂ with an oxide layer of 50% Dy and 50% P", "family": "dipole layers between amorphous silica and largely crystalline hafnia", "design": {"dopant": "Dy", "codopant": "P", "share": 50}, "added_cations_1e14_per_cm2": {"Dy": 3.63, "P": 3.63}, "method": "Learned potentials made this structure. NEP89 quenched the two films, and PET-MAD relaxed them, and then, with every mass set to 25 u, melted the middle of the stack at 5000 K, held it at 3200 K for 4.5 ps, cooled it to 1400 K in 9 ps and then to 100 K, and relaxed it. r²SCAN in our DFT code at 500 eV (PAW, Γ point, dipole correction) then relaxed it for up to 12 steps, towards 0.12 eV/Å. Atoms tagged 0 stayed where the potentials put them, and those tagged 2 moved as one body. The undoped stacks' and crystalline oxides' values were calculated beforehand in our DFT code, with the same PAW files. A threshold shift is the vacuum step of a blank, which is the same stack with a layer of HfO₂, less this stack's. The learned potential is poor for open 4f shells, so it melted Y in place of Dy, and only the DFT relaxation tells the two apart. There Dy is trivalent, with its 4f electrons held in the core, so their levels are left out of the gap. In trials with P alone, no chain of bonds joined the silica to the hafnia in 3 of 16 cells. The shift of such a cell is that of two separate faces with the oxide between them, and not of a bonded gate stack.", "check_against_measurements": "This method missed its check: for six elements, differences between mean shifts were 0.32 V off, where 0.25 was allowed and predicting no change gives 0.44. That supports a large change's direction, and not its size. The other quantities are unchecked. Measured with Dy alone, in other stacks: about −0.25 V from a 1 nm cap, of which an unknown share reached the interface (Van Elshocht et al., Journal of Vacuum Science and Technology B 27, 209, 2009). No measured shift was compared for P.", "limits": "There is no silicon channel, gate metal or fixed charge, and the layer was put at the interface by hand. The potentials have no explicit long-range electrostatics. PET-MAD's energies favour large dipoles more than r²SCAN's do, so it probably exaggerates differences between layers. The slab's free faces can set its gap. The melt's height is fixed by an assumed volume for each oxide, which the added thickness mostly repeats.", "note": "This is one small glass. Its step scatters from glass to glass by 0.6 to 1.2 V, depending on the layer, so only the mean of many is a prediction. A state's shares are as our DFT code divides it among the atoms, and another division would give other shares.", "caution": "Some of these results are doubtful; see the notes after them.", "zero_of_the_shifts": "The blank only adds HfO₂ to HfO₂, which should shift nothing, yet its vacuum step lies 0.26 ± 0.05 V from that of the stack with no layer, for an unknown cause. So the zero of these shifts is unsure by about that much, and those from the blank were mostly more negative than the measured ones. This layer's mean shift is negative from the blank and positive from the stack with no layer, so the calculation doesn't show which way it moves a threshold.", "threshold_shift_of_all_cells_V": {"mean": -0.204, "standard_error": 0.08, "cells": 128, "mean_from_the_stack_with_no_layer": 0.061}, "r2SCAN": {"vacuum_step_hafnia_less_silica_eV": -1.156, "slab_gap_eV": 4.307, "highest_filled_state_shares": {"O": 0.94, "Si": 0.0, "Hf": 0.05, "P": 0.0, "Dy": 0.0}, "lowest_empty_state_shares": {"O": 0.39, "Si": 0.0, "Hf": 0.6, "P": 0.0, "Dy": 0.0}, "threshold_shift_V": -0.437, "largest_force_left_eV_per_angstrom": 0.061, "dopants": {"Dy": {"effective_coordination_number": 5.44, "oxygen_bond_angstrom": 2.293, "share_of_its_oxygens_on_Si": 0.4, "share_of_its_oxygens_on_Hf": 0.35}, "P": {"effective_coordination_number": 3.93, "oxygen_bond_angstrom": 1.539, "share_of_its_oxygens_on_Si": 0.13, "share_of_its_oxygens_on_Hf": 0.47}}, "Si_O_Si_bridges": 43, "oxygens_on_one_Si": 10, "O_O_bonds": 0}, "structure_from_the_learned_potentials": {"cell_angstrom": [10.5, 10.5, 30.0], "elements": "O O O Si O O Si O O Si Si Si O O Si Si O Si O Si O Si Si Si O O Si O Si O O O Si Si O O Si O O Si O O Si O O O O O O O O O O Si O Si Si O O Si O O O O O O O O Si O O O O O O O Hf Hf Hf Hf Hf Hf O Hf O Hf O O O O Hf O Hf O O O Hf O O Hf O O O O O O Hf Hf O O O O Hf Hf O O O O O O O O O O Hf O O O O O Hf Hf Hf Hf O Hf O Hf O O O O O Hf O O O P P O O Dy Dy O O O O O O Dy O O P O O P Dy O", "tags": "100100001000001110111101111100100010100001000010111100110001100001110101211222212111111212221122221122111111212121212111212221212211222212121221111111111111111111111111", "positions_angstrom": [[1.474, 9.882, 12.797], [1.394, 6.51, 7.552], [8.62, 4.161, 5.294], [10.008, 8.174, 11.006], [8.257, 10.079, 8.834], [5.277, 7.773, 5.766], [3.845, 8.242, 6.334], [9.301, 0.424, 6.732], [5.229, 8.291, 10.331], [4.896, 7.31, 9.045], [1.675, 0.043, 8.92], [8.517, 4.153, 8.422], [9.757, 8.275, 7.466], [2.667, 0.768, 7.883], [8.509, 9.948, 10.412], [6.959, 2.018, 11.185], [5.586, 2.043, 12.044], [6.628, 7.547, 6.62], [4.293, 5.936, 9.681], [2.648, 10.462, 11.94], [4.0, 2.203, 9.98], [7.037, 1.248, 16.043], [4.367, 3.67, 6.337], [4.941, 8.188, 11.94], [6.916, 2.861, 16.526], [8.288, 5.704, 12.456], [7.731, 4.725, 11.343], [10.342, 7.713, 12.493], [2.022, 5.938, 6.169], [6.277, 7.185, 8.187], [8.302, 8.398, 11.058], [3.202, 4.806, 6.202], [3.911, 0.792, 6.872], [8.727, 9.536, 7.384], [6.552, 2.415, 9.651], [3.847, 7.892, 7.938], [7.648, 4.181, 17.19], [3.892, 2.138, 5.914], [4.679, 3.568, 7.926], [0.535, 7.675, 8.272], [0.061, 2.708, 6.463], [7.953, 3.152, 11.746], [7.195, 4.681, 5.965], [7.486, 8.92, 6.552], [1.434, 8.998, 8.516], [0.747, 5.16, 5.452], [8.632, 1.081, 15.527], [3.81, 9.864, 6.091], [0.051, 7.247, 9.795], [7.687, 0.56, 11.226], [4.262, 6.706, 12.137], [3.06, 1.498, 12.309], [7.202, 4.192, 7.502], [10.064, 4.243, 6.114], [6.137, 5.009, 11.233], [4.584, 5.402, 11.21], [5.148, 2.332, 8.855], [7.341, 6.294, 5.903], [0.371, 0.977, 8.719], [4.085, 2.489, 11.569], [2.391, 10.445, 10.356], [2.702, 7.331, 5.58], [9.688, 4.899, 7.565], [8.979, 2.593, 8.539], [5.714, 4.137, 5.487], [10.135, 9.789, 10.654], [3.776, 4.091, 11.731], [8.361, 4.885, 9.847], [9.943, 1.676, 7.587], [3.227, 7.552, 14.683], [5.21, 1.019, 7.868], [3.981, 9.475, 12.362], [9.89, 0.878, 24.706], [6.1, 8.33, 13.09], [9.95, 2.05, 20.89], [1.141, 3.271, 22.69], [2.893, 4.688, 23.171], [1.141, 2.026, 24.278], [8.146, 7.27, 24.281], [8.248, 8.348, 20.556], [6.393, 4.69, 23.17], [8.01, 2.911, 20.602], [6.271, 1.827, 20.796], [6.295, 0.407, 19.284], [1.154, 1.889, 19.059], [2.912, 0.634, 19.309], [5.318, 7.227, 19.171], [8.152, 8.52, 22.698], [9.842, 4.515, 20.994], [1.142, 5.799, 22.891], [9.893, 9.935, 23.184], [1.144, 8.52, 22.698], [1.252, 3.206, 20.626], [6.438, 9.451, 21.004], [9.896, 8.567, 24.66], [2.892, 8.569, 24.654], [8.142, 2.023, 24.276], [2.89, 3.321, 24.646], [2.813, 7.279, 20.418], [6.735, 7.353, 17.888], [9.891, 3.32, 24.651], [4.641, 0.55, 22.887], [2.91, 9.796, 21.092], [7.615, 9.023, 18.796], [5.994, 0.822, 14.904], [10.166, 7.287, 20.362], [4.472, 8.362, 20.535], [9.651, 5.641, 19.36], [4.644, 5.803, 22.883], [2.115, 3.887, 16.922], [6.39, 3.32, 24.642], [6.601, 5.358, 17.437], [2.89, 9.937, 23.18], [4.002, 6.517, 16.119], [2.897, 6.126, 24.699], [6.394, 4.319, 20.983], [8.144, 0.547, 22.892], [9.779, 9.74, 20.942], [4.508, 9.817, 19.122], [2.967, 1.969, 20.789], [2.892, 0.88, 24.702], [6.593, 0.388, 17.296], [1.14, 0.548, 22.893], [4.639, 3.276, 22.687], [6.392, 9.938, 23.179], [8.017, 7.147, 15.851], [6.394, 6.126, 24.698], [4.524, 4.782, 15.605], [8.148, 3.271, 22.69], [8.145, 5.8, 22.887], [10.104, 0.642, 19.413], [4.617, 3.3, 20.52], [4.64, 2.026, 24.272], [4.645, 7.273, 24.277], [9.893, 6.125, 24.703], [9.894, 4.686, 23.175], [9.954, 9.481, 15.1], [1.144, 7.272, 24.282], [4.721, 1.916, 18.827], [6.395, 8.568, 24.651], [2.912, 4.405, 21.144], [4.643, 8.525, 22.695], [6.39, 0.88, 24.7], [1.302, 8.443, 20.613], [1.184, 4.796, 19.091], [2.986, 1.972, 15.037], [9.817, 0.007, 17.429], [2.258, 0.892, 15.776], [2.381, 4.827, 18.072], [7.9, 6.593, 19.584], [1.272, 9.8, 19.148], [8.281, 7.492, 13.438], [4.826, 9.45, 14.748], [8.778, 4.732, 16.073], [8.445, 3.945, 18.629], [2.579, 9.972, 15.287], [2.581, 6.277, 17.567], [8.179, 1.288, 19.287], [2.769, 0.968, 17.222], [1.222, 8.335, 14.195], [9.862, 6.476, 17.447], [0.671, 1.127, 15.654], [9.87, 0.228, 15.953], [5.421, 7.955, 16.353], [3.718, 4.318, 18.699], [9.264, 6.244, 16.059], [4.184, 2.972, 16.695], [10.184, 6.549, 14.893]]}, "structure_after_r2SCAN": {"cell_angstrom": [10.5, 10.5, 30.0], "elements": "O O O Si O O Si O O Si Si Si O O Si Si O Si O Si O Si Si Si O O Si O Si O O O Si Si O O Si O O Si O O Si O O O O O O O O O O Si O Si Si O O Si O O O O O O O O Si O O O O O O O Hf Hf Hf Hf Hf Hf O Hf O Hf O O O O Hf O Hf O O O Hf O O Hf O O O O O O Hf Hf O O O O Hf Hf O O O O O O O O O O Hf O O O O O Hf Hf Hf Hf O Hf O Hf O O O O O Hf O O O P P O O Dy Dy O O O O O O Dy O O P O O P Dy O", "tags": "100100001000001110111101111100100010100001000010111100110001100001110101211222212111111212221122221122111111212121212111212221212211222212121221111111111111111111111111", "positions_angstrom": [[1.415, 9.886, 12.769], [1.394, 6.51, 7.552], [8.62, 4.161, 5.294], [9.969, 8.165, 10.982], [8.257, 10.079, 8.834], [5.277, 7.773, 5.766], [3.845, 8.242, 6.334], [9.301, 0.424, 6.732], [5.21, 8.305, 10.323], [4.896, 7.31, 9.045], [1.675, 0.043, 8.92], [8.517, 4.153, 8.422], [9.757, 8.275, 7.466], [2.667, 0.768, 7.883], [8.49, 9.954, 10.412], [6.949, 2.03, 11.186], [5.571, 2.054, 12.036], [6.628, 7.547, 6.62], [4.276, 5.942, 9.671], [2.609, 10.456, 11.934], [3.997, 2.199, 9.971], [6.855, 1.28, 15.928], [4.367, 3.67, 6.337], [4.913, 8.19, 11.928], [6.745, 2.882, 16.429], [8.205, 5.746, 12.437], [7.706, 4.73, 11.332], [10.291, 7.699, 12.463], [2.022, 5.938, 6.169], [6.277, 7.185, 8.187], [8.264, 8.401, 11.032], [3.202, 4.806, 6.202], [3.911, 0.792, 6.872], [8.727, 9.536, 7.384], [6.552, 2.413, 9.647], [3.847, 7.892, 7.938], [7.453, 4.218, 17.079], [3.892, 2.138, 5.914], [4.679, 3.568, 7.926], [0.535, 7.675, 8.272], [0.061, 2.708, 6.463], [7.942, 3.162, 11.748], [7.195, 4.681, 5.965], [7.486, 8.92, 6.552], [1.434, 8.998, 8.516], [0.747, 5.16, 5.452], [8.456, 1.092, 15.418], [3.81, 9.864, 6.091], [0.036, 7.241, 9.783], [7.674, 0.568, 11.228], [4.28, 6.693, 12.128], [3.046, 1.485, 12.29], [7.202, 4.192, 7.502], [10.064, 4.243, 6.114], [6.11, 4.961, 11.172], [4.569, 5.388, 11.192], [5.148, 2.332, 8.855], [7.341, 6.294, 5.903], [0.371, 0.977, 8.719], [4.07, 2.486, 11.56], [2.393, 10.432, 10.346], [2.702, 7.331, 5.58], [9.688, 4.899, 7.565], [8.979, 2.593, 8.539], [5.714, 4.137, 5.487], [10.112, 9.78, 10.646], [3.751, 4.086, 11.72], [8.362, 4.886, 9.845], [9.943, 1.676, 7.587], [3.114, 7.534, 14.633], [5.21, 1.019, 7.868], [3.921, 9.45, 12.352], [9.684, 0.869, 24.594], [6.059, 8.376, 13.079], [9.737, 2.037, 20.779], [0.935, 3.263, 22.578], [2.687, 4.68, 23.059], [0.934, 2.017, 24.166], [7.94, 7.262, 24.169], [8.059, 8.353, 20.459], [6.186, 4.681, 23.058], [7.81, 2.919, 20.485], [6.08, 1.826, 20.684], [6.103, 0.418, 19.162], [0.94, 1.89, 18.958], [2.709, 0.631, 19.208], [5.127, 7.252, 19.029], [7.946, 8.511, 22.586], [9.645, 4.505, 20.884], [0.936, 5.79, 22.778], [9.687, 9.926, 23.072], [0.938, 8.512, 22.586], [1.051, 3.204, 20.516], [6.232, 9.448, 20.893], [9.69, 8.558, 24.548], [2.686, 8.56, 24.542], [7.936, 2.015, 24.164], [2.684, 3.312, 24.534], [2.614, 7.298, 20.26], [6.583, 7.39, 17.79], [9.685, 3.311, 24.539], [4.435, 0.542, 22.775], [2.711, 9.795, 20.978], [7.437, 9.062, 18.708], [5.813, 0.873, 14.786], [9.976, 7.284, 20.274], [4.278, 8.366, 20.409], [9.479, 5.647, 19.267], [4.438, 5.794, 22.771], [1.921, 3.856, 16.816], [6.183, 3.311, 24.53], [6.398, 5.395, 17.297], [2.684, 9.928, 23.068], [3.896, 6.49, 16.049], [2.691, 6.117, 24.587], [6.188, 4.326, 20.864], [7.938, 0.538, 22.78], [9.575, 9.745, 20.83], [4.312, 9.829, 19.009], [2.766, 1.969, 20.68], [2.685, 0.872, 24.59], [6.399, 0.392, 17.162], [0.934, 0.54, 22.781], [4.433, 3.268, 22.575], [6.185, 9.929, 23.067], [7.905, 7.189, 15.81], [6.187, 6.118, 24.586], [4.343, 4.754, 15.491], [7.942, 3.262, 22.578], [7.938, 5.791, 22.775], [9.89, 0.645, 19.296], [4.416, 3.3, 20.404], [4.434, 2.018, 24.16], [4.439, 7.264, 24.165], [9.686, 6.116, 24.591], [9.687, 4.678, 23.063], [9.759, 9.473, 14.955], [0.938, 7.263, 24.17], [4.528, 1.919, 18.714], [6.188, 8.56, 24.539], [2.706, 4.404, 21.026], [4.437, 8.516, 22.583], [6.183, 0.871, 24.588], [1.105, 8.447, 20.5], [0.999, 4.788, 18.971], [2.802, 1.95, 14.943], [9.641, -0.024, 17.299], [2.077, 0.876, 15.688], [2.193, 4.816, 17.946], [7.729, 6.616, 19.453], [1.067, 9.804, 19.04], [8.219, 7.546, 13.418], [4.703, 9.459, 14.707], [8.603, 4.762, 15.979], [8.24, 3.986, 18.52], [2.432, 9.95, 15.25], [2.402, 6.258, 17.43], [7.978, 1.328, 19.139], [2.55, 0.99, 17.137], [1.123, 8.32, 14.158], [9.761, 6.456, 17.367], [0.491, 1.091, 15.521], [9.679, 0.212, 15.825], [5.296, 7.971, 16.249], [3.526, 4.309, 18.579], [9.13, 6.256, 15.993], [3.995, 2.956, 16.58], [10.047, 6.563, 14.829]]}, "notes_on_the_results": {"known_limit": "Where our DFT code holds a lanthanide's 4f shell in the core, it uses pslibrary's PAW files with an added f projector. That projector was set by agreement with VASP, so a repeat in VASP isn't wholly independent. "}, "run_times": ["melt and quench of 2 cells with the learned potential PET-MAD, 64 runs (168 atoms): 2,572 to 6,268 s each on 4 vCPUs (AMD EPYC, Intel Xeon).", "r²SCAN relaxation in our DFT code, 128 runs (168 atoms): 143 to 1,090 s each on 16 vCPUs (AMD EPYC, Intel Xeon).", "HSE06 single point in our DFT code, 4 runs (168 atoms): 658 to 1,428 s each on 16 vCPUs (AMD EPYC, Intel Xeon)."]}